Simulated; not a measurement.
{"formula": "CuAuGa2S4", "space_group": "I-4", "property": "refractive index and optical absorption", "method": {"name": "r²SCAN by independent particles, moved to HSE06's gap, without excitons, local fields, phonons or spin–orbit coupling", "program": "dft", "known_error": "In our tests on 54 crystals with direct gaps over 1.2 eV, it missed the refractive index measured below the gap by 3% on average, while Abbe numbers were about a quarter too high, and absorption near the edge was often only half the measured."}, "notes": ["The onsets share the error of HSE06's gap. In our tests on 80 compounds of Cu or Ag, HSE06 missed the measured gap by 0.35 eV on average, and was usually too narrow.", "The remaining notes are on the crystal's structure and ground state.", "r²SCAN puts Cu's and Ag's filled d levels too high, so such a compound's gap is typically 0.6 to 1.1 eV too narrow, and can close."], "caution": "Some of these results are doubtful; see the notes after them.", "values": {"refractive_index_at_long_wavelengths": 2.68, "electronic_permittivity": 7.16, "refractive_index_at_589_nm": 2.93, "refractive_index_at_589_nm_by_polarisation": {"across c": 2.97, "along c": 2.86}, "birefringence_at_long_wavelengths": 0.035, "birefringence_at_589_nm": 0.113, "abbe_number": null, "onset_of_direct_absorption_at_1_per_μm_eV": 1.75, "onset_above_band_gap_eV": 0.12, "onset_of_direct_absorption_at_10_per_μm_eV": 2.97, "direct_absorption_at_589_nm_per_μm": 4.3, "efficiency_of_an_ideal_solar_cell_0.5_μm_thick_by_direct_absorption_percent": 26.8}, "structure": {"cell": {"a": 5.471, "c": 10.604}, "sites": [["Cu", "2a", 0, 0, 0], ["Au", "2c", 0, 0.5, 0.25], ["Ga", "2b", 0, 0, 0.5], ["Ga", "2d", 0, 0.5, 0.75], ["S", "8g", 0.2348, 0.2662, 0.882]], "relaxed_in": "r²SCAN", "starting_structure": "a calculated one from the Open Quantum Materials Database"}, "ground_state": {"method": "r²SCAN", "program": "dft", "energy_above_hull_meV_per_atom": 60, "magnetic_order": "none"}, "notes_on_the_results": {"notes": ["Every transition is moved up by 0.82 eV, which makes the least direct gap 1.63 eV, as in HSE06. That is also its band gap.", "The transition across r²SCAN's least direct gap, at Γ, is allowed: its Kane energy 2|p|²/m is 1.47 eV, as a mean over polarisations (0.00 across c and 4.4 along c).", "Some polarisation reaches 1 per μm at 1.65 eV, and at 1.80 eV all of them do, a spread of 0.15 eV. By axis, it is first reached at 1.80 eV across c and 1.65 eV along c.", "Up to 9 eV, the mean ε₂, smoothed, has peaks of 5.4 at 3.4 eV, 7.6 at 5.7 eV and 8.7 at 8.0 eV.", "Light of 589 nm lies above the direct gap, so the index there is the real part of a complex one, which we haven't tested and which can change fast with the wavelength. The mean index rises by 0.0188 from 656 to 486 nm, for an Abbe number of 102.6, which doesn't count, since the crystal absorbs at or near those wavelengths.", "Sunlight (AM1.5G) offers 24.6 mA/cm² above the band gap of 1.63 eV, of which a film 500 nm thick on a mirror, with no reflection at its front, absorbs 21.9. With only the radiative loss of a perfect absorber with that gap, a film's efficiency would be 26.8%. That is as uncertain as the absorption near the edge.", "The shift exceeds the gap that it corrects, so the strength of the absorption near the edge is uncertain. If p, d or f levels of Au form a band edge, spin–orbit coupling mixes them, which can shrink the spread between polarisations."]}, "run_times": {"this_property": ["HSE06 single point with band energies (8 atoms, 5×5×5 k-mesh, bands at 3 k-points): 45 s on 16 vCPUs (AMD EPYC).", "r²SCAN single point with independent-particle optics, 2 runs (8 atoms, 200 k-points): 17 s (1 k-point for the optics, 12 empty bands) and 9.9 min (32 empty bands) on 4 vCPUs (AMD EPYC).", "Together these used 53 vCPU-minutes."]}}